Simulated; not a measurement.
{"formula": "LiGaS2", "space_group": "Pna2_1", "property": "infrared spectrum", "method": {"name": "r²SCAN, from the harmonic vibrations at Γ and the Born charges", "program": "dft", "known_error": "In our tests of r²SCAN on 200 measured infrared and Raman lines of 41 crystals, half of the frequencies were within 1.6% and nine in ten within 7%, soft ones worst, but no intensity was compared with a measurement."}, "notes": ["By symmetry, the optical modes are 12A2, seen in Raman spectra alone; and 11A1 + 11B1 + 11B2, seen in both Raman and infrared spectra.", "Only a few kinds of bond are examined in naming a mode's motion, so it may also stretch others.", "The lines are at their harmonic, transverse frequencies. Stability away from Γ wasn't calculated. Intensities are areas, averaged over directions and for a mole of the formula as it's written. A relative one has the largest as 100, and is null where symmetry forbids the line. Brackets give the direction of the field that is absorbed. Only the main shares of the kinetic energy are given.", "The remaining notes are on the crystal's structure and ground state.", "The gap in r²SCAN is typically 20 to 30% too narrow, by our tests."], "caution": "Some of these results are doubtful; see the notes after them.", "values": {"infrared_active_lines": 33, "strongest_line_cm-1": 350, "its_intensity_km_per_mol": 275, "total_intensity_km_per_mol": 1398, "highest_polar_longitudinal_frequency_cm-1": 443, "lines": [{"frequency_cm-1": 79, "symmetry": "A2", "relative_intensity": null, "raman_active": true, "kinetic_energy": "Ga 51%, S 44%"}, {"frequency_cm-1": 82, "symmetry": "A1 (∥ c)", "relative_intensity": 0, "raman_active": true, "kinetic_energy": "Ga 60%, S 37%"}, {"frequency_cm-1": 85, "symmetry": "B1 (∥ a)", "relative_intensity": 0, "raman_active": true, "kinetic_energy": "Ga 47%, S 47%"}, {"frequency_cm-1": 101, "symmetry": "A2", "relative_intensity": null, "raman_active": true, "kinetic_energy": "Ga 70%, S 29%"}, {"frequency_cm-1": 122, "symmetry": "A1 (∥ c)", "relative_intensity": 0, "raman_active": true, "kinetic_energy": "S 64%, Ga 24%"}, {"frequency_cm-1": 123, "symmetry": "B1 (∥ a)", "relative_intensity": 0, "raman_active": true, "kinetic_energy": "Ga 48%, S 44%"}, {"frequency_cm-1": 126, "symmetry": "B2 (∥ b)", "relative_intensity": 0, "raman_active": true, "kinetic_energy": "Ga 50%, S 44%"}, {"frequency_cm-1": 127, "symmetry": "A1 (∥ c)", "relative_intensity": 0, "raman_active": true, "kinetic_energy": "S 52%, Ga 38%"}, {"frequency_cm-1": 139, "symmetry": "A2", "relative_intensity": null, "raman_active": true, "kinetic_energy": "S 75%"}, {"frequency_cm-1": 148, "symmetry": "B1 (∥ a)", "relative_intensity": 8, "raman_active": true, "kinetic_energy": "S 56%, Ga 34%"}, {"frequency_cm-1": 149, "symmetry": "B2 (∥ b)", "relative_intensity": 1, "raman_active": true, "kinetic_energy": "Ga 77%, S 20%"}, {"frequency_cm-1": 157, "symmetry": "A1 (∥ c)", "relative_intensity": 7, "raman_active": true, "kinetic_energy": "S 49%, Ga 41%"}, {"frequency_cm-1": 162, "symmetry": "A2", "relative_intensity": null, "raman_active": true, "kinetic_energy": "S 54%, Ga 32%"}, {"frequency_cm-1": 165, "symmetry": "B2 (∥ b)", "relative_intensity": 1, "raman_active": true, "kinetic_energy": "S 68%, Ga 19%"}, {"frequency_cm-1": 175, "symmetry": "A2", "relative_intensity": null, "raman_active": true, "kinetic_energy": "S 54%, Ga 40%"}, {"frequency_cm-1": 192, "symmetry": "B1 (∥ a)", "relative_intensity": 2, "raman_active": true, "kinetic_energy": "S 72%, Ga 23%"}, {"frequency_cm-1": 202, "symmetry": "B2 (∥ b)", "relative_intensity": 0, "raman_active": true, "kinetic_energy": "S 91%"}, {"frequency_cm-1": 270, "symmetry": "A2", "relative_intensity": null, "raman_active": true, "kinetic_energy": "S 70%, Ga 18%"}, {"frequency_cm-1": 278, "symmetry": "A1 (∥ c)", "relative_intensity": 0, "raman_active": true, "kinetic_energy": "S 97%"}, {"frequency_cm-1": 291, "symmetry": "B1 (∥ a)", "relative_intensity": 1, "raman_active": true, "kinetic_energy": "S 61%, Ga 26%"}, {"frequency_cm-1": 307, "symmetry": "A1 (∥ c)", "relative_intensity": 14, "raman_active": true, "kinetic_energy": "Ga 44%, S 42%", "motion": "stretches Ga–S"}, {"frequency_cm-1": 310, "symmetry": "B2 (∥ b)", "relative_intensity": 4, "raman_active": true, "kinetic_energy": "Ga 36%, Li 33%, S 31%", "motion": "stretches Ga–S"}, {"frequency_cm-1": 315, "symmetry": "B2 (∥ b)", "relative_intensity": 11, "raman_active": true, "kinetic_energy": "S 42%, Ga 40%, Li 19%", "motion": "stretches Ga–S"}, {"frequency_cm-1": 332, "symmetry": "A2", "relative_intensity": null, "raman_active": true, "kinetic_energy": "S 56%, Ga 35%", "motion": "stretches Ga–S"}, {"frequency_cm-1": 337, "symmetry": "B1 (∥ a)", "relative_intensity": 5, "raman_active": true, "kinetic_energy": "S 53%, Ga 30%, Li 16%", "motion": "stretches Ga–S"}, {"frequency_cm-1": 339, "symmetry": "A1 (∥ c)", "relative_intensity": 6, "raman_active": true, "kinetic_energy": "S 52%, Li 33%, Ga 15%", "motion": "stretches Ga–S"}, {"frequency_cm-1": 344, "symmetry": "B1 (∥ a)", "relative_intensity": 92, "raman_active": true, "kinetic_energy": "S 56%, Li 27%, Ga 17%", "motion": "stretches Ga–S"}, {"frequency_cm-1": 345, "symmetry": "A2", "relative_intensity": null, "raman_active": true, "kinetic_energy": "Li 69%, S 27%", "motion": "stretches Li–S"}, {"frequency_cm-1": 350, "symmetry": "A1 (∥ c)", "relative_intensity": 100, "raman_active": true, "kinetic_energy": "Li 64%, S 31%", "motion": "stretches Li–S"}, {"frequency_cm-1": 353, "symmetry": "A2", "relative_intensity": null, "raman_active": true, "kinetic_energy": "S 51%, Li 35%", "motion": "stretches Ga–S and Li–S"}, {"frequency_cm-1": 354, "symmetry": "B2 (∥ b)", "relative_intensity": 71, "raman_active": true, "kinetic_energy": "S 63%, Li 23%", "motion": "stretches Ga–S"}, {"frequency_cm-1": 354, "symmetry": "A1 (∥ c)", "relative_intensity": 49, "raman_active": true, "kinetic_energy": "S 46%, Li 44%", "motion": "stretches Ga–S and Li–S"}, {"frequency_cm-1": 358, "symmetry": "B2 (∥ b)", "relative_intensity": 8, "raman_active": true, "kinetic_energy": "S 77%, Li 21%", "motion": "stretches Ga–S"}, {"frequency_cm-1": 359, "symmetry": "B1 (∥ a)", "relative_intensity": 0, "raman_active": true, "kinetic_energy": "S 66%, Li 23%", "motion": "stretches Ga–S"}, {"frequency_cm-1": 363, "symmetry": "A2", "relative_intensity": null, "raman_active": true, "kinetic_energy": "S 69%, Li 16%, Ga 15%", "motion": "stretches Ga–S"}, {"frequency_cm-1": 365, "symmetry": "B1 (∥ a)", "relative_intensity": 25, "raman_active": true, "kinetic_energy": "Li 77%, S 22%", "motion": "stretches Li–S"}, {"frequency_cm-1": 365, "symmetry": "B2 (∥ b)", "relative_intensity": 30, "raman_active": true, "kinetic_energy": "S 63%, Li 33%", "motion": "stretches Li–S and Ga–S"}, {"frequency_cm-1": 367, "symmetry": "A2", "relative_intensity": null, "raman_active": true, "kinetic_energy": "Li 65%, S 33%", "motion": "stretches Li–S"}, {"frequency_cm-1": 368, "symmetry": "B2 (∥ b)", "relative_intensity": 15, "raman_active": true, "kinetic_energy": "Li 66%, S 32%", "motion": "stretches Li–S"}, {"frequency_cm-1": 370, "symmetry": "A1 (∥ c)", "relative_intensity": 0, "raman_active": true, "kinetic_energy": "S 52%, Li 40%", "motion": "stretches Li–S and Ga–S"}, {"frequency_cm-1": 375, "symmetry": "B1 (∥ a)", "relative_intensity": 30, "raman_active": true, "kinetic_energy": "Li 80%, S 19%", "motion": "stretches Li–S"}, {"frequency_cm-1": 375, "symmetry": "A1 (∥ c)", "relative_intensity": 0, "raman_active": true, "kinetic_energy": "Li 65%, S 33%", "motion": "stretches Li–S"}, {"frequency_cm-1": 383, "symmetry": "B2 (∥ b)", "relative_intensity": 27, "raman_active": true, "kinetic_energy": "Li 75%, S 24%", "motion": "stretches Li–S"}, {"frequency_cm-1": 385, "symmetry": "B1 (∥ a)", "relative_intensity": 0, "raman_active": true, "kinetic_energy": "S 59%, Li 30%", "motion": "stretches Ga–S and Li–S"}, {"frequency_cm-1": 401, "symmetry": "A2", "relative_intensity": null, "raman_active": true, "kinetic_energy": "Li 57%, S 38%", "motion": "stretches Li–S"}]}, "structure": {"cell": {"a": 6.532, "b": 7.87, "c": 6.244}, "sites": [["Li", "4a", 0.0854, 0.1224, 0], ["Ga", "4a", 0.0734, 0.626, 0.0037], ["S", "4a", 0.0663, 0.6163, 0.3699], ["S", "4a", 0.0944, 0.1363, 0.3892]], "relaxed_in": "r²SCAN", "starting_structure": "a measured one from the Crystallography Open Database"}, "ground_state": {"method": "r²SCAN", "program": "dft", "energy_above_hull_meV_per_atom": 0, "magnetic_order": "none"}, "notes_on_the_results": {"notes": ["The second strongest line, at 344 cm⁻¹, is 92% as strong as the strongest, so a small error could make them change places.", "The Born charges, as means over directions and each element's atoms, are 1.03 for Li, 2.61 for Ga and −1.82 for S. A line's dipole needn't follow from the mean Born charges, since their principal values run from −2.52 to −1.31 for S."]}, "run_times": {"this_property": ["r²SCAN DFPT Γ-point phonons, permittivity and Born charges with their ground state (16 atoms, 36 k-points, further k-points of its own for the field's response): 33 s on 16 vCPUs (AMD EPYC)."]}}